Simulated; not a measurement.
{"material": "amorphous Hf₆₆Ta₂₁Si₁₃ oxide", "nominal_atomic_percent": {"Hf": 21.26, "O": 67.79, "Si": 4.19, "Ta": 6.76}, "how_its_cells_were_made": "The learned potential PET-MAD-S 1.6 cooled 6 melts of about 99 atoms (starting temperature 4100 to 4500 K) at 91 to 98 K/ps, with its pressure corrected to DFT's, to 45% of their starting temperature, and then to 300 K in a few ps. VASP, in r²SCAN+rVV10 without spin, then relaxed each glass's atoms and volume at 0 K. Springs kept the hot anions from pairing. So fast a quench leaves more disorder than a real glass has, and the composition may really crystallise or unmix.", "cell": "Number 4 of 6. One cell's values scatter about the glass's.", "atoms_in_the_cell": {"Hf": 21, "O": 65, "Si": 4, "Ta": 6}, "structure": {"method": "A learned potential's quench, last relaxed in r²SCAN+rVV10 by our DFT code.", "cubic_cell_side_angstrom": 10.611, "positions_angstrom": {"Hf": [[9.96, 2.75, 8.25], [5.07, 0.39, 6.51], [4.72, 1.89, 9.95], [3.38, 6.87, 2.63], [4.63, 4.89, 0.27], [3.16, 6.57, 5.67], [9.28, 10.2, 7.82], [3.46, 2.89, 2.7], [6.63, 7.67, 7.17], [3.74, 7.61, 9.43], [0.91, 2.71, 5.05], [0.12, 6.07, 3.06], [2.19, 4.6, 8.78], [2.32, 9.82, 5.03], [9.3, 8.86, 4.16], [9.12, 9.18, 0.74], [6.33, 1.7, 2.26], [2.06, 0.96, 7.85], [9.42, 5.29, 5.98], [7.16, 6.96, 2.09], [6.16, 5.3, 5.05]], "O": [[0.3, 6.13, 7.14], [10.14, 2.2, 1.4], [5.61, 0.56, 8.52], [7.31, 8.43, 3.84], [7.7, 6.41, 6.01], [9.95, 3.19, 6.27], [9.82, 6.96, 4.66], [5.23, 3.06, 1.07], [2.12, 8.6, 10.27], [8.62, 1.46, 7.31], [7.08, 6.37, 8.64], [1.36, 2.98, 7.63], [6.27, 0.84, 0.28], [4.57, 9.49, 0.01], [3.36, 4.76, 1.91], [10.21, 4.86, 1.53], [3.11, 9.1, 2.31], [0.15, 8.79, 7.91], [5.1, 6.65, 6.36], [7.54, 9.21, 8.15], [3.58, 1.23, 1.43], [2.53, 7.28, 7.74], [5.34, 3.8, 6.03], [9.16, 7.54, 2.24], [1.48, 8.09, 5.75], [8.64, 3.51, 10.38], [3.79, 2.09, 7.11], [1.38, 7.09, 1.7], [5.92, 9.24, 5.89], [2.93, 3.21, 4.81], [3.02, 0.75, 9.59], [0.47, 3.62, 9.89], [8.51, 10.42, 9.92], [4.05, 5.65, 9.07], [1.43, 0.89, 5.86], [5.34, 7.65, 2.68], [5.96, 10.46, 2.78], [5.93, 3.61, 9.22], [5.1, 2.48, 3.56], [4.15, 0.06, 4.65], [8.76, 4.47, 8.0], [10.61, 4.5, 4.37], [7.83, 2.16, 3.39], [1.55, 6.12, 9.89], [7.22, 8.54, 0.52], [7.82, 3.97, 5.37], [5.36, 8.42, 8.64], [10.21, 7.87, 10.42], [7.07, 5.47, 3.28], [9.97, 1.55, 4.35], [2.99, 4.74, 6.8], [3.71, 8.2, 4.54], [0.94, 10.47, 1.14], [6.64, 1.28, 5.67], [9.04, 9.7, 5.87], [3.17, 10.06, 6.99], [9.08, 10.27, 2.47], [4.08, 6.83, 0.66], [0.63, 9.84, 3.8], [1.93, 6.24, 3.98], [1.59, 1.96, 3.15], [0.17, 0.85, 8.58], [3.32, 3.45, 9.94], [4.33, 5.68, 4.19], [6.67, 5.54, 0.5]], "Si": [[1.08, 7.38, 0.13], [0.98, 7.62, 7.24], [3.81, 3.46, 6.18], [10.07, 3.6, 0.57]], "Ta": [[2.92, 10.15, 0.81], [5.46, 9.14, 3.95], [7.4, 4.72, 9.4], [8.24, 2.16, 5.27], [6.44, 9.81, 9.76], [0.09, 0.82, 2.58]]}}, "density": {"method": "The volume that VASP's r²SCAN+rVV10 gave after the learned potential's quench.", "known_error": "It was 4% from the measured density (root mean square) in 45 oxide glasses and dense films.", "g_per_cm3": 8.32}, "thermal_conductivity": {"method": "Calculated by the harmonic theory of Allen and Feldman, in r²SCAN+rVV10 without spin, by our plane-wave PAW DFT code. That relaxed the cell's atoms again at its volume, to 0.003 eV/Å, and found its force constants by perturbation theory, at 500 eV and Γ. They were interpolated to 4×4×4 wavevectors, with the long-ranged forces of the Born charges. A mode's diffusivity sums its couplings to the others by the heat flux, and we gave that sum's delta function a Gaussian's standard deviation of 1.2 meV, which is four spacings of the lower half of the modes. The modes have Bose–Einstein statistics, and the structure is frozen at every temperature. Anharmonicity, the long free paths of sound waves, any electrons' heat and a film's interfaces are left out.", "known_error": "It usually reads low, and it failed its check on films. For about 55 bulk oxide glasses at room temperature, it gave a median 0.8 of the measured value, and 0.65 to 1.1 for eight in ten. About a quarter of those were measured as diffusivities, which we multiplied by our own heat capacities. For 19 oxide and nitride films the median was 0.8 too, but that range was 0.5 to 1.6, and it predicted the changes between one laboratory's films no better than assuming none. In–Zn and In–Ga–Zn oxides read 0.45 to 0.75, and no oxide of Hf or Zr could be checked. Other temperatures are nearly unchecked, and the cold values can be much lower still, as Si₃N₄'s was at 100 K.", "at_300_k_w_per_m_k": 0.787, "along_x_y_and_z_at_300_k_w_per_m_k": [0.781, 0.796, 0.785], "by_temperature_w_per_m_k": {"100 K": 0.395, "150 K": 0.541, "200 K": 0.649, "250 K": 0.729, "300 K": 0.787, "400 K": 0.862, "500 K": 0.904, "600 K": 0.93}}, "dielectric_response": {"method": "Perturbation theory in r²SCAN+rVV10 by our DFT code, on a shifted 2×2×2 mesh, with the ions' part from the harmonic modes at Γ. One soft mode can dominate that part in a cell.", "known_error": "These weren't themselves checked against measurements. In 356 oxide cells both constants were a median 2% above those of a method in VASP, whose static constant erred by about 25% against measured oxides. That one was 1.6 to 1.8 times too high for five of nine films with much La or Zr, and only 0.4 to 0.6 of the four highest measured constants, those of Nb₂O₅, SrTa₂O₆, LaLuO₃ and a bismuth borate.", "electronic_dielectric_constant": 4.16, "static_dielectric_constant": 19.5, "mean_born_charges_e": {"Hf": 5.0, "O": -2.41, "Si": 3.77, "Ta": 6.07}}, "run_times": ["r²SCAN+rVV10 relaxation, perturbation theory with a field and Allen–Feldman sums in our DFT code (96 atoms): 685 s on 16 vCPUs (AMD EPYC)."]}